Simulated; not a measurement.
{"formula": "KTl2Ni2F7", "space_group": "I4/mmm", "property": "magnetic ordering temperature, exchange couplings and magnons", "method": {"name": "r²SCAN+U (U = 2.4 eV on Ni) fit to collinear orders' energies, with a classical Monte Carlo", "program": "The DFT code and UppASD 6.0.2", "known_error": "On oxides and fluorides with a U it was mostly too low, and came within a quarter of the measured ordering temperature for 7 of 9 in our first test but only 1 of 11 in a second, where it gave 0.1 to 2 times the measured one, and it was far too high for a ferromagnetic iodide."}, "notes": ["The couplings are from the energies of collinear orders, with the relaxed crystal held. 13 runs were made, in cells of up to 24 atoms. The k-meshes have 32 to 49 points.", "The Curie–Weiss temperature is much rougher than an ordering temperature, and can have the wrong sign where couplings compete.", "A coupling's neighbours are the number of such pairs that an atom of its first site has, on average.", "With the same couplings, quantum spins S would have mean-field and Curie–Weiss temperatures (S + 1)/S times as large as these classical ones.", "With a U the couplings and magnons may still be too strong. Classical spins order too low, which can hide that in the temperature.", "The values leave out spin–orbit coupling.", "The remaining notes are on the crystal's structure and ground state.", "In our tests on five chlorides and bromides, the gap in r²SCAN with a U was up to 1.5 eV too narrow. We have tested no fluoride, whose gap may be several eV too narrow.", "With spin–orbit coupling a gap in r²SCAN+U is usually too narrow, so it needn't be nearer the real one than the gap without.", "r²SCAN+U can choose the wrong magnetic order, or give one to a crystal that really has none."], "caution": "Some of these results are doubtful; see the notes after them.", "values": {"neel_temperature_K": 117, "mean_field_temperature_K": 222, "curie_weiss_temperature_K": -233, "model_keeps_the_order": true, "magnon_bandwidth_meV": 57, "fastest_magnon_speed_km_per_s": 22, "mean_spins_with_what_they_induce_μB": {"Ni": 2.0}, "chief_couplings": [{"pair": "Ni–Ni", "distance_Å": 4.01, "neighbours": 1, "spins": "opposed", "J_meV": -11.2}, {"pair": "Ni–Ni", "distance_Å": 4.03, "neighbours": 4, "spins": "opposed", "J_meV": -11.9}, {"pair": "Ni–Ni", "distance_Å": 5.69, "neighbours": 4, "spins": "parallel", "J_meV": -0.19}, {"pair": "Ni–Ni", "distance_Å": 5.69, "neighbours": 4, "spins": "parallel", "J_meV": -0.16}]}, "structure": {"cell": {"a": 4.029, "c": 22.111}, "sites": [["K", "2a", 0, 0, 0], ["Tl", "4e", 0, 0, 0.1849], ["Ni", "4e", 0, 0, 0.4093], ["F", "2b", 0, 0, 0.5], ["F", "4e", 0, 0, 0.3196], ["F", "8g", 0, 0.5, 0.0897]], "relaxed_in": "r²SCAN+U (U = 2.4 eV on Ni)", "starting_structure": "a calculated one from the Alexandria database"}, "ground_state": {"method": "r²SCAN+U", "program": "dft", "energy_above_hull_meV_per_atom": 0, "magnetic_order": "antiferromagnetic"}, "notes_on_the_results": {"notes": ["They are fitted to E = −Σ J e·e over pairs of unit vectors, so a positive J favours parallel spins. There are 6 couplings, out to 7.6 Å, which take in those of longer bonds. Of the couplings, 2 are too small to tell from none, and taken as none. The fit misses the energies by 0.02 meV per spin, where those energies span 59 meV per spin.", "All of one atom's couplings add up to: Ni +57.4 meV. In such a sum each counts as positive where it favours this order. In the model, parallel spins lie 59 meV per spin above this order, with the structure held.", "In the model this order is stable against every small turn, so no spiral, canting or other order lies lower.", "In one direction its order has next to no stiffness, since its layers or chains are hardly coupled or since couplings cancel, and a lone layer or chain of such spins never quite orders. So the Monte Carlo's figure is only an estimate: the temperature at which the order spreads across the finite sample that was simulated, or across one of its layers. Whether and where the real crystal orders would depend on its anisotropy and on quantum fluctuations, which are left out.", "The magnons are from linear spin-wave theory without anisotropy. The long waves' speed in the slowest direction couldn't be settled."]}, "run_times": {"this_property": ["r²SCAN+U single point, 9 runs (spin-polarised): from 11 s (12 atoms, 49 k-points) to 74 s (24 atoms, 32 k-points) on 4 vCPUs (Intel Xeon), summing to 5.2 min.", "r²SCAN+U single point, 4 runs (24 atoms, 36 k-points, spin-polarised): 8 to 17 s each on 16 vCPUs, summing to 49 s.", "UppASD, classical Heisenberg Monte Carlo temperature scan with the model's ground state and spin waves (4 spins and 26 couplings per cell, supercells of some thousands of spins): 25 s on 16 vCPUs (Intel Xeon).", "Together these used 41 vCPU-minutes."]}}